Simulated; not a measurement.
{"formula": "Cu6Zn8Al", "space_group": "R-3", "property": "optical response and colour of a metal", "method": {"name": "r²SCAN", "program": "dft", "known_error": "In our tests on 21 metals, its reflectance near 633 nm missed the measured one by 4 percentage points in the median, but by 19 to 28 in copper, TiN and AuAl₂, and in an earlier test by 38 in VN."}, "notes": ["The spectrum is that of independent particles, without local fields or spin–orbit coupling. The free electrons' damping isn't calculated, but taken as 0.1 eV. The transitions between bands are smeared by 0.1 eV, and their lifetimes, which would smooth peaks and dips, are left out.", "A reflectance is a flat surface's at normal incidence, and the colour is that of its mirror reflection in daylight. They and ε are means over polarisations. The film is free-standing and has that mean ε, and the sunlight is AM1.5G. The sphere is far smaller than the wavelength, and a value for a range is a mean over photon energy. The dip is the lowest clear local minimum from 390 to 750 nm, and its place is only rough.", "r²SCAN puts the filled d bands of Cu too high, so any transitions from them begin too low, in a true metal by some tenths of an eV.", "The lowest plasmon is taken as the first energy at which ε₁ rises through zero with an ε₂ under 2, or under 5 if that zero is sharp. The strongest peak of energy loss can lie far higher. Over 8 eV ε₁ often grazes zero, so the plasmon can be many eV wide, and another zero could have counted. Its energy hasn't been tested against measurement."], "structure": {"cell": {"a": 7.037, "c": 14.854}, "sites": [["Cu", "18f", 0, 0.3319, 0.3789], ["Zn", "6c", 0, 0, 0.3306], ["Zn", "18f", 0.0006, 0.6656, 0.7886], ["Al", "3a", 0, 0, 0]], "relaxed_in": "r²SCAN", "starting_structure": "a calculated one from the Alexandria database"}, "values": {"unscreened_plasma_energy_of_free_electrons_eV": 7.25, "least_unscreened_plasma_energy_over_polarisations_eV": 6.92, "polarisation_of_plasmon_and_onset": "none, as they are those of the mean ε", "lowest_plasmon_eV": 13.36, "interband_onset_eV": null, "reflectance_percent": {"450 nm": 49, "550 nm": 69, "633 nm": 66, "650 nm": 68}, "permittivity_at_633_nm": {"ε1": -11, "ε2": 14}, "dip_in_reflectance": {"wavelength_nm": 430, "reflectance_percent": 45}, "interband_ε2": {"0.5 eV": 57, "0.75 eV": 23, "1 eV": 9.2, "1.25 eV": 6.8, "1.5 eV": 19, "2 eV": 14, "3 eV": 13, "5 eV": 5.2}, "plasmonic_quality_−ε1/ε2_at_633_nm": 0.77, "colour_CIELAB": {"L*": 86, "a*": -7, "b*": 15, "C*": 16}, "sunlight_absorbed_by_an_opaque_piece_percent": 26, "daylight_through_a_10_nm_film_percent": 29, "width_of_hyperbolic_range_eV": 0.0, "absorption_of_a_small_sphere_in_water_um2_per_um3": {"400 to 700 nm": 21, "700 to 1350 nm": 3.7}, "mean_interband_ε2_from_800_to_2500_nm": 18}, "ground_state": {"method": "r²SCAN", "program": "dft", "energy_above_hull_meV_per_atom": 75, "magnetic_order": "none"}, "notes_on_the_results": {"notes": ["The free electrons' plasma energy is 7.25 eV (7.4 across c and 6.9 along c). With the transitions between bands, the lowest plasmon lies at 13.36 eV, where the mean ε₁ rises through zero and ε₂, with the free electrons' part, is 0.98.", "Up to 8 eV, the mean ε₂ of the transitions between bands has local peaks of 19 at 1.6 eV and 14 at 3.2 eV. It is already over 1 at 0.3 eV, the lowest energy that is looked at, so no onset is given. A clear window, in which it stays under 1 just above the plasmon, is looked for only where the plasmon lies under 5 eV.", "At 633 nm, by axis, ε is −15 + 14i across c and −2.9 + 14i along c. Depending on the polarisation, it reflects 73% across c and 52% along c, a contrast of 21 points.", "Between 0.5 and 5 eV, a small sphere of it in water absorbs with its most prominent peak at 2.72 eV, where its cross-section for each volume is 35 μm² per μm³ and ε is −4.1 + 7.4i for the polarisation that absorbs most. By 5 eV that cross-section has risen further, to 98. The sphere's plasmon needs ε₁ near −3.5 and a small ε₂.", "From 2.88 eV to 3.00 eV, ε₁ is negative for one polarisation and positive for another. But to count as hyperbolic it has to be larger in size than ε₂ in both, and no such range is 0.05 eV wide. Within that stretch it comes nearest at 2.96 eV, where ε is −0.84 + 10i across c and 0.59 + 15i along c."]}, "run_times": {"this_property": ["r²SCAN single point with independent-particle optics (15 atoms, 7×7×7 k-mesh, 174 bands, k·p interpolation between the k-points): 1.9 min on 16 vCPUs (Intel Xeon)."]}}